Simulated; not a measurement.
{"formula": "K3AcU2O9", "space_group": "P-3m1", "property": "band gap", "method": {"name": "HSE06, without phonons or spin–orbit coupling, but for the values that name the coupling", "program": "dft", "known_error": "In our three tests on gaps that end in an empty f level, HSE06 without spin–orbit coupling lay 0 to 1.1 eV above the measured optical gap."}, "notes": ["The change that spin–orbit coupling makes to the gap is from HSE06 made self-consistent with it."], "structure": {"cell": {"a": 6.226, "c": 7.733}, "sites": [["K", "1a", 0, 0, 0], ["K", "2d", "1/3", "2/3", 0.3231], ["Ac", "1b", 0, 0, 0.5], ["U", "2d", "1/3", "2/3", 0.8431], ["O", "3e", 0.5, 0, 0], ["O", "6i", 0.1802, 0.8198, 0.6932]], "relaxed_in": "r²SCAN", "starting_structure": "a calculated one from the Alexandria database"}, "values": {"band_gap_eV": 3.72, "gap_type": "indirect, but nearly direct", "valence_top_at": "Γ", "conduction_bottom_at": "A", "least_direct_gap_eV": 3.74, "least_direct_gap_at": "Γ", "band_gap_with_spin_orbit_eV": 3.02, "least_direct_gap_with_spin_orbit_eV": 3.03}, "ground_state": {"method": "r²SCAN", "program": "dft", "energy_above_hull_meV_per_atom": 36, "band_gap_eV": 2.11, "band_gap_with_spin_orbit_eV": 1.5, "magnetic_order": "none"}, "run_times": {"this_property": ["HSE06 single point with band energies (15 atoms, 36 k-points, bands at 3 k-points): 2.7 min on 16 vCPUs (Intel Xeon).", "HSE06 single point (15 atoms, 18 k-points): 18 s on 16 vCPUs (AMD EPYC).", "HSE06+SOC single point (15 atoms, 18 k-points): 2.9 min on 32 vCPUs (Intel Xeon).", "Together these used 2.3 vCPU-hours."]}}